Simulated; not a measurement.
{"formula": "C6H9N5O4", "space_group": "P-1", "property": "effective masses", "method": {"name": "r²SCAN+rVV10 without spin–orbit coupling or phonons, as the bare bands' conductivity masses, averaged over each edge's carriers at 300 K", "program": "The DFT code and BoltzTraP2 26.3.1"}, "notes": ["A carrier's mass is the harmonic mean over directions.", "The distance to the next band is the least at one k-point, among the states within 0.1 eV of the edge.", "Values are capped at 50 mₑ. A heavier mass is only rough, and the interpolation's noise can make it far too light.", "Coordinates of k are in the reciprocal axes of the conventional cell.", "The remaining notes are on the crystal's structure and ground state.", "In a crystal of molecules, the gap in r²SCAN+rVV10 was typically 35 to 45% narrower than by G₀W₀ in our tests."], "caution": "Some of these results are doubtful; see the notes after them.", "values": {"electron_mass_mₑ": 5.3, "electron_masses_by_direction_mₑ": {"at 2° from a": 2.1, "at 4° from the normal to the ac plane": 16, "at 8° from the normal to the ab plane": 47}, "electron_density_of_states_mass_mₑ": 6.4, "effective_density_of_conduction_states_at_300_K_per_cm3": 4e+20, "conduction_bottom_at": "zone-boundary point k = (0, 0, 0.5)", "distance_to_the_next_conduction_band_eV": 0.18, "hole_mass_mₑ": 4.2, "hole_masses_by_direction_mₑ": {"along a": 1.4, "at 16° from c": "over 50", "at 8° from the normal to the ac plane": "over 50"}, "hole_density_of_states_mass_mₑ": 11, "effective_density_of_valence_states_at_300_K_per_cm3": 9.7e+20, "valence_top_at": "zone-boundary point k = (0.5, 0.5, 0)", "distance_to_the_next_valence_band_eV": 0.0}, "structure": {"cell": {"a": 5.596, "b": 7.714, "c": 10.833, "alpha": 75.04, "beta": 75.27, "gamma": 73.79}, "sites": [["C", "2i", 0.0176, 0.4626, 0.2146], ["C", "2i", 0.0456, 0.4093, 0.6951], ["C", "2i", 0.0563, 0.8262, 0.368], ["C", "2i", 0.2765, 0.2989, 0.5146], ["C", "2i", 0.2936, 0.8365, 0.9168], ["C", "2i", 0.4759, 0.1991, 0.0183], ["H", "2i", 0.0105, 0.3236, 0.2698], ["H", "2i", 0.067, 0.1717, 0.0404], ["H", "2i", 0.1247, 0.4931, 0.847], ["H", "2i", 0.2035, 0.4639, 0.1528], ["H", "2i", 0.1799, 0.0209, 0.4118], ["H", "2i", 0.2522, 0.7131, 0.2031], ["H", "2i", 0.3189, 0.9689, 0.2576], ["H", "2i", 0.4233, 0.6, 0.5927], ["H", "2i", 0.5189, 0.2225, 0.351], ["O", "2i", 0.0953, 0.7958, 1.0004], ["O", "2i", 0.2992, 0.125, 0.0882], ["O", "2i", 0.307, 0.8954, 0.7996], ["O", "2i", 0.4789, 0.2968, 0.907], ["N", "2i", 0.0995, 0.7126, 0.2826], ["N", "2i", 0.1332, 0.1791, 0.5288], ["N", "2i", 0.2116, 0.9355, 0.3478], ["N", "2i", 0.2354, 0.4186, 0.5955], ["N", "2i", 0.4693, 0.3086, 0.4146]], "relaxed_in": "r²SCAN+rVV10", "starting_structure": "a measured one from the Crystallography Open Database"}, "ground_state": {"method": "r²SCAN+rVV10", "program": "dft", "energy_above_hull_meV_per_atom": 95, "magnetic_order": "none"}, "notes_on_the_results": {"notes": ["Holes, whose edge lies at the zone-boundary point k = (0.5, 0.5, 0): 1.42 mₑ along a, 400 at 16° from c and 830 at 8° from the normal to the ac plane, with a harmonic mean of 4.23. Their density-of-states mass, with all bands and valleys, is 11.4 mₑ. At the edge's own wavevector, the next band lies 0.02 eV lower. Among the states within 0.1 eV of the edge, that vertical distance falls to zero.", "HSE06 puts the conduction bottom at zone-boundary point k = (0.5, 0, 0.5), so the electrons' masses may differ from these.", "HSE06 puts the valence top at zone-boundary point k = (0.5, 0, 0.5), so the holes' masses may differ from these.", "The remaining notes are on the crystal's structure and ground state.", "Its volume ends 6% smaller than in the measured structure from which it began. The calculation leaves out thermal and zero-point expansion."], "on_the_method": {"known_error": "We have no test on crystals of molecules or on bands as narrow as its electrons' and holes', whose masses depend strongly on the functional, and whose real carriers often hop as small polarons."}}, "run_times": {"this_property": ["r²SCAN+rVV10 single point with band energies, 6 runs (48 atoms, 24 k-points): from 7 s (bands at 1 k-point) to 30 s (bands at 320 k-points) on 16 vCPUs (AMD EPYC), summing to 1.9 min.", "BoltzTraP2, band interpolation and Boltzmann transport (48 atoms, 7 bands, 607 irreducible k-points): 8 s on 4 vCPUs (AMD EPYC).", "Together these used 31 vCPU-minutes."]}}